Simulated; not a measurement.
{"formula": "KMnCl3·2H2O", "space_group": "P-1", "property": "effective masses", "method": {"name": "r²SCAN+U without spin–orbit coupling or phonons, as the bare bands' conductivity masses, averaged over each edge's carriers at 300 K", "program": "The DFT code and BoltzTraP2 26.3.1"}, "notes": ["A carrier's mass is the harmonic mean over directions.", "The distance to the next band is the least at one k-point, among the states within 0.1 eV of the edge.", "A density-of-states mass is that of one band with both spins which would hold as many carriers.", "The moments are held in their order, which a real crystal may have lost at 300 K. Another order, even of nearly the same energy, can halve or double a heavy mass.", "These masses can depend strongly on the U, and with the same U two codes differed by a quarter in one of our tests. Real carriers in such a crystal may hop as small polarons, which are left out.", "Coordinates of k are in the reciprocal axes of the conventional cell.", "The remaining notes are on the crystal's structure and ground state.", "In our tests on five chlorides and bromides, the gap in r²SCAN with a U was up to 1.5 eV too narrow.", "r²SCAN+U can choose the wrong magnetic order, or give one to a crystal that really has none."], "caution": "Some of these results are doubtful; see the notes after them.", "structure": {"cell": {"a": 6.412, "b": 6.916, "c": 9.269, "alpha": 69.12, "beta": 88.93, "gamma": 67.57}, "sites": [["K", "2i", 0.0824, 0.1414, 0.1967], ["Mn", "2i", 0.3792, 0.4673, 0.3248], ["O", "2i", 0.267, 0.2149, 0.4808], ["O", "2i", 0.4691, 0.7384, 0.166], ["H", "2i", 0.1056, 0.2653, 0.4927], ["H", "2i", 0.3452, 0.0938, 0.5805], ["H", "2i", 0.3753, 0.2775, 0.8131], ["H", "2i", 0.4537, 0.7529, 0.0573], ["Cl", "2i", 0.0027, 0.3442, 0.8341], ["Cl", "2i", 0.243, 0.7037, 0.4978], ["Cl", "2i", 0.4404, 0.7993, 0.812]], "relaxed_in": "r²SCAN+U (U = 1.7 eV on Mn)", "starting_structure": "a measured one from the Crystallography Open Database"}, "values": {"electron_mass_mₑ": 0.42, "electron_masses_by_direction_mₑ": {"at 20° from the normal to the bc plane": 0.4, "at 20° from c": 0.42, "at 18° from the normal to the ac plane": 0.46}, "electron_density_of_states_mass_mₑ": 0.26, "effective_density_of_conduction_states_at_300_K_per_cm3": 3.4e+18, "conduction_bottom_at": "Γ", "distance_to_the_next_conduction_band_of_its_spin_eV": 1.61, "distance_to_the_conduction_bottom_of_the_other_spin_eV": 0.36, "hole_mass_mₑ": 9.8, "hole_masses_by_direction_mₑ": {"at 5° from [1−10]": 4.2, "at 15° from [111]": 23, "at 6° from [01−1]": 46}, "hole_density_of_states_mass_mₑ": 8.0, "effective_density_of_valence_states_at_300_K_per_cm3": 5.7e+20, "valence_top_at": "zone-boundary point k = (0, 0, 0.5)", "distance_to_the_next_valence_band_of_its_spin_eV": 0.09, "distance_to_the_valence_top_of_the_other_spin_eV": 1.11}, "ground_state": {"method": "r²SCAN+U", "program": "dft", "energy_above_hull_meV_per_atom": 0, "magnetic_order": "ferromagnetic", "kind_of_order_is_decided_in_this_method": false}, "notes_on_the_results": {"notes": ["The valence band comes within 0.02 eV of its top at Γ too.", "The remaining notes are on the crystal's structure and ground state.", "The magnetic order is undecided, since the lowest states are too close to rank with confidence.", "The gap depends on the order: in r²SCAN+U and on the same k-points, another state, with opposed spins and no net moment, has a gap that is 0.22 eV wider."], "on_the_method": {"known_error": "We have no test on magnets or on bands as narrow as its holes', whose masses depend strongly on the functional and the U, and whose real carriers often hop as small polarons."}}, "run_times": {"this_property": ["r²SCAN+U single point with band energies, 6 runs (22 atoms, 144 k-points, spin-polarised): from 31 s (bands at 1 k-point) to 69 s (bands at 296 k-points) on 16 vCPUs (AMD EPYC), summing to 4.5 min.", "BoltzTraP2, band interpolation and Boltzmann transport (22 atoms, 7 bands, 594 irreducible k-points): 8 s on 4 vCPUs (AMD EPYC).", "Together these used 73 vCPU-minutes."]}}